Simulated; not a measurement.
{"formula": "Lu2O2(CO3)", "space_group": "Fmm2", "property": "relaxed structure and formation energy", "method": {"name": "r²SCAN", "program": "dft", "known_error": "On oxides and halides in our tests, it missed measured formation enthalpies by 0.07 eV per atom and volumes by 1% on average. Its competing phases and elements may have used any of our builds. Put on one zero, their energies agreed within 0.13 meV per atom in nine of ten, but about one magnetic run in fifty ended in another state."}, "notes": ["A learned potential took the relaxation's first steps, and DFT finished it. No distortion of lower symmetry was looked for, except any that an order of spins or orbitals brings, so the crystal may be unstable against one.", "The hull is built from a list of measured and predicted phases of these elements, in the same method. Most of those were relaxed by a learned potential and then loosely by DFT, which in a few left the potential's cell as it was.", "A label such as O1 counts that element's sites, in the structure's order.", "The formation energy is relative to hcp Lu (ferromagnetic in r²SCAN, unlike the real metal; the moments lower that metal by about 25 meV per Lu atom), graphite and O₂ molecules.", "The gap in r²SCAN is typically 20 to 30% too narrow, by our tests."], "structure": {"cell": {"a": 5.411, "b": 13.231, "c": 5.166}, "sites": [["Lu", "8c", 0, 0.1674, 0], ["C", "4a", 0, 0, 0.4377], ["O", "4a", 0, 0, 0.1826], ["O", "8b", 0.25, 0.25, 0.2511], ["O", "8c", 0, 0.0846, 0.5561]], "relaxed_in": "r²SCAN", "before_relaxation": {"source": "a calculated one, made by putting other elements into a structure from the Materials Project or the Crystallography Open Database and relaxing it with the learned potential PET-OMat", "space_group": "Fmm2", "cell": {"a": 5.415, "b": 13.346, "c": 5.143}, "sites": [["Lu", "8c", 0, 0.1682, 0], ["C", "4a", 0, 0, 0.4384], ["O", "4a", 0, 0, 0.1797], ["O", "8b", 0.25, 0.25, 0.2518], ["O", "8c", 0, 0.0847, 0.5584]]}}, "values": {"formation_energy_eV_per_atom": -2.97, "energy_above_hull_meV_per_atom": 30, "cohesive_energy_eV_per_atom": 6.78, "band_gap_eV": 4.69, "gap_is_direct": false, "least_direct_gap_eV": 4.7, "density_g_per_cm3": 7.94, "volume_Å3_per_atom": 11.56, "magnetic_order": "none", "dimensions_of_bonding": 3, "is_polar": true, "nearest_neighbours_Å": {"C–O": 1.28, "Lu–O": 2.16}, "neighbours": {"Lu": "8 O (6 at 2.16 to 2.54 and 2 at 2.93 Å) [1 more O at 3.07 Å]", "C": "3 O (2 at 1.28 and 1 at 1.32 Å)", "O1": "1 C at 1.32 Å and 2 Lu at 2.41 Å", "O2": "4 Lu (2 at 2.16 and 2 at 2.17 Å)", "O3": "1 C at 1.28 Å and 3 Lu (1 at 2.54 and 2 at 2.93 Å)"}, "shortest_distances_of_other_pairs_Å": {"Lu–C": 3.16, "Lu–Lu": 3.38}, "lowest_mixture_of_other_formulas": [{"formula": "Lu2(CO3)3", "space_group": "I2_13", "share_of_atoms": 0.583, "formation_energy_eV_per_atom": -2.376, "structure_is_by_analogy": true}, {"formula": "Lu2O3", "space_group": "Ia-3", "share_of_atoms": 0.417, "formation_energy_eV_per_atom": -3.86, "structure_is_from": "the Materials Project"}], "energy_above_that_mixture_meV_per_atom": 24}, "notes_on_the_results": {"notes": ["Through its 8 O, Lu shares edges with 8 Lu, and corners with 3 Lu and 4 C. Through its 3 O, C shares corners with 8 Lu.", "The crystal lies 30 meV per atom above another structure of this formula, one built by analogy with a form of Dy₂CO₅, in space group Cmcm. That structure has a formation energy of −3.000 eV per atom and 11.5 Å³ per atom, and is listed with 16 atoms in its primitive cell. On its own mesh of k-points, that structure's gap is 5.0 eV in r²SCAN.", "No moments survive from a start with parallel spins.", "The band gap is indirect, from a point near k = (0.47, 1, 0) to a point near k = (0.4, 0, 0). The least direct gap lies at a point near k = (0.42, 0, 0). Here k is in the reciprocal axes of the conventional cell."]}, "run_times": {"relaxation_and_ground_state": ["r²SCAN single point, 2 runs (8 atoms): 8 s (100 k-points, spin-polarised) and 9 s (400 k-points) on 4 vCPUs (AMD EPYC).", "r²SCAN relaxation (8 atoms, 100 k-points, 6 steps): 11 s on 4 vCPUs (AMD EPYC).", "r²SCAN single point with band energies, 3 runs (8 atoms, 100 k-points): from 9 s (bands at 29 k-points) to 18 s (bands at 112 k-points) on 4 vCPUs (Intel Xeon), summing to 42 s.", "Together these used 4.7 vCPU-minutes."]}}